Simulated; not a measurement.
{"formula": "GaSe", "space_group": "P6_3mc", "property": "quasiparticle band gap", "method": {"name": "G₀W₀ from r²SCAN, without phonons or spin–orbit coupling, but for the values that name the coupling", "program": "dft", "known_error": "In our tests on 44 semiconductors without heavy atoms, none an oxide, G₀W₀ from r²SCAN missed the measured band gap by 0.15 eV on average, and was more often too wide."}, "notes": ["For the gap with spin–orbit coupling, each band edge is moved as the coupling moves it in r²SCAN.", "The DFT code gives the quasiparticle levels, and our own scripts extrapolate them in plane waves and k-points and interpolate them onto a denser mesh of k-points."], "structure": {"cell": {"a": 3.755, "c": 32.175}, "sites": [["Ga", "2a", 0, 0, 0], ["Ga", "2a", 0, 0, 0.0756], ["Ga", "2b", "1/3", "2/3", 0.2496], ["Ga", "2b", "1/3", "2/3", 0.3252], ["Se", "2a", 0, 0, 0.2137], ["Se", "2a", 0, 0, 0.3612], ["Se", "2b", "1/3", "2/3", 0.464], ["Se", "2b", "1/3", "2/3", 0.6116]], "relaxed_in": "r²SCAN+rVV10", "starting_structure": "a measured one from the Crystallography Open Database"}, "values": {"band_gap_eV": 2.21, "gap_type": "direct", "valence_top_at": "Γ", "conduction_bottom_at": "Γ", "least_direct_gap_eV": 2.21, "numerical_error_eV": 0.06, "quasiparticle_weight_at_valence_top": 0.78, "quasiparticle_weight_at_conduction_bottom": 0.8, "gap_between_the_same_states_in_r²SCAN_eV": 1.48, "gap_between_the_same_states_with_bare_exchange_eV": 7.0, "band_gap_with_spin_orbit_eV": 2.19, "least_direct_gap_with_spin_orbit_eV": 2.19}, "measured": ["Measured on GaSe (P63mc): band gap 2.3 eV (film, 3 layers, 77 K, scanning tunnelling spectroscopy).", "Measured on GaSe (P63mc): band gap 3.0 eV (film, 2 layers, 77 K, scanning tunnelling spectroscopy).", "Measured on GaSe (P63mc): band gap 3.5 eV (film, 1 layer, 77 K, scanning tunnelling spectroscopy)."], "ground_state": {"method": "r²SCAN+rVV10", "program": "dft", "energy_above_hull_meV_per_atom": 0, "band_gap_eV": 1.44, "magnetic_order": "none"}, "notes_on_the_results": {"notes": ["G₀W₀ starts from r²SCAN without rVV10, whose gap on this structure is 1.48 eV.", "On 48 k-points, with the screening and the empty bands cut off at 100 eV, G₀W₀'s gap is an unconverged 2.24 eV. Extrapolating the mesh, from 16 and 48 points, changes that by +0.04 eV. Extrapolating the basis, by runs with harder PAW files and cutoffs of up to 260 eV on a coarser mesh, and by a remainder that is fitted to higher cutoffs in small cells, changes it by −0.06 eV. The numerical error is about ±0.06 eV, mostly from the basis."]}, "run_times": {"this_property": ["G₀W₀@r²SCAN quasiparticle energies with their ground state, 2 runs (16 atoms): 42 s (16 k-points, 1,008 bands, 100 eV screening cutoff) and 42 s (4 k-points, 2,039 bands, 165 eV screening cutoff) on 16 vCPUs (AMD EPYC).", "G₀W₀@r²SCAN quasiparticle energies with their ground state, 2 runs (16 atoms): 62 s (4 k-points, 3,888 bands, 260 eV screening cutoff) and 82 s (48 k-points, 1,008 bands, 100 eV screening cutoff) on 60 vCPUs (Intel Xeon).", "G₀W₀@r²SCAN quasiparticle energies with their ground state, 2 runs (16 atoms, 4 k-points): 33 s (1,008 bands, 100 eV screening cutoff) and 63 s (1,108 bands, 105 eV screening cutoff) on 4 vCPUs (AMD EPYC).", "r²SCAN+rVV10 single point with band energies (16 atoms, 36 k-points, bands at 7 k-points): 20 s on 4 vCPUs (AMD EPYC).", "r²SCAN single point, 2 runs (16 atoms): 11 s (36 k-points) and 18 s (200 k-points) on 4 vCPUs (AMD EPYC).", "r²SCAN single point with band energies, 2 runs (16 atoms, 36 k-points): 21 s (bands at 42 k-points) and 29 s (bands at 3 k-points) on 4 vCPUs.", "r²SCAN+SOC single point with band energies (16 atoms, 36 k-points, with a search for the band edges over many further k-points): 23 s on 16 vCPUs (AMD EPYC).", "Together these used 3.1 vCPU-hours."]}}